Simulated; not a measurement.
{"formula": "BiNiO3", "space_group": "R3", "property": "dielectric response", "method": {"name": "r²SCAN+U (U = 2.4 eV on Ni) finite displacements for the vibrations and the Born charges, by forces and Berry phases, and HSE06 perturbation theory for the electronic permittivity, at 0 K, in its magnetic order", "program": "dft", "known_error": "In our tests of this method on magnetic insulators in which HSE06 gave a value, most of them with a U, the electronic permittivity was typically 5% from the measured one (12 crystals, whose mean errors reached 10%), and the static one typically 7% (15, many measured at room temperature, whose mean errors reached 21%)."}, "notes": ["Perturbation theory here doesn't take r²SCAN with spin, so the electronic permittivity is HSE06's, on the same structure.", "r²SCAN can greatly overstate the polar distortion of a salt of Pb or Bi, and the frequencies and the static permittivity may then be well off.", "The indices and the reflectance, at normal incidence, hold well below the gap and above the vibrations, and the polarisability is by Clausius and Mossotti's relation. A single permittivity is a mean over directions, and the single index and the reflectance follow from the mean electronic permittivity. The principal indices are listed lowest first, and the birefringence is their spread.", "Tensors have x along a and y in the plane of a and b, and a Born tensor is that of the atom at its site's listed position, with a row for each direction of the field. An element's sites are numbered in the structure's order.", "The listed frequencies are harmonic, at Γ and transverse, with each degenerate set given once. Stability away from Γ wasn't calculated.", "The static permittivity is for a cell that keeps its shape, so it leaves out any part from a piezoelectric strain.", "The values leave out spin–orbit coupling.", "The remaining notes are on the crystal's structure and ground state.", "In our tests on oxides of divalent Mn or Ni, the gap in r²SCAN with a U was mostly too narrow, by up to 1.8 eV.", "r²SCAN+U can choose the wrong magnetic order, or give one to a crystal that really has none."], "caution": "Some of these results are doubtful; see the notes after them.", "structure": {"cell": {"a": 5.439, "c": 14.417}, "sites": [["Bi", "3a", 0, 0, 0], ["Bi", "3a", 0, 0, 0.4866], ["Ni", "3a", 0, 0, 0.205], ["Ni", "3a", 0, 0, 0.7015], ["O", "9b", 0.0343, 0.6861, 0.2758], ["O", "9b", 0.0787, 0.356, 0.7708]], "relaxed_in": "r²SCAN+U (U = 2.4 eV on Ni)", "starting_structure": "a calculated one from the Alexandria database"}, "values": {"static_permittivity": 19.1, "electronic_permittivity": 6.31, "ionic_permittivity": 12.8, "refractive_index": 2.51, "principal_refractive_indices": [2.467, 2.533, 2.533], "birefringence": 0.066, "reflectance_below_the_gap": 0.185, "electronic_polarisability_Å3_per_formula_unit": 9.39, "static_permittivity_tensor": [[19.4, 0, 0], [0, 19.4, 0], [0, 0, 18.5]], "electronic_permittivity_tensor": [[6.42, 0, 0], [0, 6.42, 0], [0, 0, 6.09]], "born_charges_e": [{"site": "Bi1", "mean": 5.02, "tensor": [[4.89, 0.86, 0], [-0.86, 4.89, 0], [0, 0, 5.28]]}, {"site": "Bi2", "mean": 4.85, "tensor": [[5.15, -0.72, 0], [0.72, 5.15, 0], [0, 0, 4.25]]}, {"site": "Ni1", "mean": 2.01, "tensor": [[2.05, 0.2, 0], [-0.2, 2.05, 0], [0, 0, 1.93]]}, {"site": "Ni2", "mean": 1.92, "tensor": [[1.91, -0.2, 0], [0.2, 1.91, 0], [0, 0, 1.93]]}, {"site": "O1", "mean": -2.23, "tensor": [[-2.44, -0.2, 0.41], [-0.32, -2.06, 0.66], [0.49, 0.57, -2.19]]}, {"site": "O2", "mean": -2.37, "tensor": [[-2.73, -0.57, 0.79], [-0.35, -2.11, 0.06], [1.07, -0.04, -2.28]]}], "infrared_active_frequencies_cm-1": [113, 117, 169, 191, 238, 245, 255, 274, 307, 310, 359, 399, 406, 423, 456, 505, 536, 545], "permittivity_that_each_adds": [0.53, 3.02, 0.92, 0.47, 0.02, 0.0, 0.15, 1.56, 2.23, 0.03, 1.3, 0.71, 1.34, 0.36, 0.01, 0.11, 0.01, 0.02], "other_optical_frequencies_cm-1": [], "highest_polar_longitudinal_frequency_cm-1": 567}, "ground_state": {"method": "r²SCAN+U", "program": "dft", "energy_above_hull_meV_per_atom": 37, "magnetic_order": "ferrimagnetic"}, "notes_on_the_results": {"notes": ["Of the 12.8 that the ions add to the mean permittivity, 3.02 comes from the vibration at 117 cm⁻¹ (kinetic energy 85% Bi), 2.23 from that at 307 cm⁻¹ (83% O and 14% Ni) and 1.56 from that at 274 cm⁻¹ (82% O and 17% Ni). The lowest vibration that adds 0.1 or more is at 113 cm⁻¹ (83% Bi and 12% Ni), and adds 0.53. The polar vibrations' mean frequency, weighted by what each adds and taken over inverse squares, is 183 cm⁻¹.", "The lowest optical vibration's kinetic energy is 83% Bi and 12% Ni, and the highest one's 99% O.", "Where the gap without exact exchange is narrow or closed, as it is here, HSE06's electronic permittivity can be far off.", "For comparison, the crystal was relaxed again and calculated wholly in PBEsol, with a U of 6.2 eV on Ni. Its volume there is 0.1% larger. Its gap on the k-mesh is then 0.71 eV. That gives a mean electronic permittivity of 8.03 and a static one of 20.0, with the lowest vibration at 111 cm⁻¹. That relaxation, and any run in PBEsol with phonons or Berry phases, count in this record's times, but not in its values.", "The remaining notes are on the crystal's structure and ground state.", "Its opposed Ni moments are equal, as in an antiferromagnet, and it counts as ferrimagnetic only because no symmetry relates their sites."]}, "run_times": {"this_property": ["r²SCAN+U finite-difference Γ-point phonons with their ground state (10 atoms, 6×6×6 k-mesh, spin-polarised): 12 min on 16 vCPUs (AMD EPYC).", "r²SCAN+U single point with Berry-phase polarisation, 21 runs (10 atoms, 7×7×7 k-mesh, spin-polarised): 38 to 97 s each on 16 vCPUs (AMD EPYC), summing to 28 min.", "HSE06 single point (10 atoms, 4×4×4 k-mesh, spin-polarised): 34 s on 16 vCPUs (AMD EPYC).", "HSE06 DFPT permittivity and Born charges with their ground state (10 atoms, 4×4×4 k-mesh, further k-points of its own for the field's response, spin-polarised): 4.0 min on 16 vCPUs (AMD EPYC).", "PBEsol+U single point, 3 runs (10 atoms, spin-polarised): from 14 s (98 k-points) to 39 s (400 k-points) on 4 vCPUs (AMD EPYC), summing to 85 s.", "PBEsol+U relaxation (10 atoms, 162 k-points, spin-polarised, 6 steps): 12 s on 16 vCPUs (AMD EPYC).", "PBEsol+U single point with band energies (10 atoms, 7×7×7 k-mesh, bands at 174 k-points, spin-polarised): 39 s on 16 vCPUs (AMD EPYC).", "PBEsol+U single point with band energies, 2 runs (10 atoms, 7×7×7 k-mesh, spin-polarised): 31 s (bands at 15 k-points) and 37 s (bands at 33 k-points) on 4 vCPUs (AMD EPYC).", "PBEsol+U DFPT Γ-point phonons, permittivity and Born charges with their ground state (10 atoms, 6×6×6 k-mesh, further k-points of its own for the field's response, spin-polarised): 81 s on 16 vCPUs (AMD EPYC).", "Together these used 13 vCPU-hours."]}}